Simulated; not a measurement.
{"formula": "Am(CN2)Cl", "space_group": "P2_1/m", "property": "effective masses", "method": {"name": "r²SCAN without spin–orbit coupling or phonons, as the bare bands' conductivity masses, averaged over each edge's carriers at 300 K", "program": "The DFT code and BoltzTraP2 26.3.1", "known_error": "We have no test on magnets or on bands as narrow as its electrons', whose masses depend strongly on the functional, and whose real carriers often hop as small polarons."}, "notes": ["A carrier's mass is the harmonic mean over directions.", "The distance to the next band is the least at one k-point, among the states within 0.1 eV of the edge.", "A density-of-states mass is that of one band with both spins which would hold as many carriers.", "The moments are held in their order, which a real crystal may have lost at 300 K. Another order, even of nearly the same energy, can halve or double a heavy mass.", "In reality an actinide's 5f bands are much changed by spin–orbit coupling and by correlation, which are left out, so the figures for any edge that is made of them are only a rough guide.", "Coordinates of k are in the reciprocal axes of the conventional cell.", "The remaining notes are on the crystal's structure and ground state.", "Nearly all the compounds of Am from which the hull is built are copies of like elements' compounds, so a missing competing phase is likelier than usual.", "A partly filled 5f shell has several states in r²SCAN, and a calculation can end in one that is up to 0.1 eV per atom above the lowest, with another gap and another ranking of the magnetic orders. In our tests against measurement, r²SCAN bound trivalent americium too weakly, by about 0.8 eV for each Am atom, and tetravalent by 0.4. So it can make americium divalent where it really isn't.", "The ground state's moments on americium are the spins alone, without the orbital moments that spin–orbit coupling brings. In trivalent americium, the usual kind, the orbital moment cancels the spin, so americium may really have no moment.", "r²SCAN puts the filled 5f levels of americium too high and the empty ones too low, so the real gap may be much wider than r²SCAN's, as it was by 1.5 to 2 eV in our tests of three dioxides.", "r²SCAN can choose the wrong magnetic order, or give one to a crystal that really has none."], "caution": "Some of these results are doubtful; see the notes after them.", "structure": {"cell": {"a": 5.256, "b": 3.92, "c": 7.464, "beta": 101.51}, "sites": [["Am", "2e", 0.1731, 0.25, 0.2347], ["C", "2e", 0.3544, 0.25, 0.858], ["N", "2e", 0.1282, 0.25, 0.8824], ["N", "2e", 0.5777, 0.25, 0.8388], ["Cl", "2e", 0.7429, 0.25, 0.4564]], "relaxed_in": "r²SCAN", "starting_structure": "a guess, made by putting other elements into another crystal's structure, with its cell estimated from like compounds, by learned potentials and a fit to DFT's volumes"}, "values": {"electron_mass_mₑ": 9.0, "electron_masses_by_direction_mₑ": {"normal to the bc plane": 5.5, "along b": 8.8, "along c": 26}, "electron_density_of_states_mass_mₑ": 9.6, "effective_density_of_conduction_states_at_300_K_per_cm3": 7.5e+20, "conduction_bottom_at": "near k = (0.5, 0.26, −0.5)", "distance_to_the_next_conduction_band_of_its_spin_eV": 0.0, "distance_to_the_conduction_bottom_of_the_other_spin_eV": 2.66, "hole_mass_mₑ": 2.1, "hole_masses_by_direction_mₑ": {"at 2° from a": 1.0, "along b": 2.5, "at 2° from the normal to the ab plane": 29}, "hole_density_of_states_mass_mₑ": 2.2, "effective_density_of_valence_states_at_300_K_per_cm3": 8.3e+19, "valence_top_at": "zone-boundary point k = (0.5, 0, 0)", "distance_to_the_next_valence_band_of_its_spin_eV": 0.13, "distance_to_the_valence_top_of_the_other_spin_eV": 1.08}, "ground_state": {"method": "r²SCAN", "program": "dft", "energy_above_hull_meV_per_atom": 0, "magnetic_order": "ferromagnetic"}, "notes_on_the_results": {"notes": ["HSE06 puts the conduction bottom near k = (0.5, 0.39, −0.5), so the electrons' masses may differ from these.", "HSE06 puts the valence top at zone-boundary point k = (0.5, 0, −0.5), so the holes' masses may differ from these.", "The gap of these bands, 0.16 eV, is well under HSE06's, 2.13, so their edges may be other states than the real ones, or have other shapes."]}, "run_times": {"this_property": ["r²SCAN single point with band energies, 6 runs (10 atoms, 280 k-points, spin-polarised): from 29 s (bands at 1 k-point) to 52 s (bands at 260 k-points) on 16 vCPUs (Intel Xeon), summing to 4.0 min.", "BoltzTraP2, band interpolation and Boltzmann transport (10 atoms, 6 bands, 618 irreducible k-points): 9 s on 4 vCPUs (AMD EPYC).", "Together these used 65 vCPU-minutes."]}}